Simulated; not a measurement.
{"material": "amorphous SiO₂/largely crystalline HfO₂ with an oxide layer of 50% Hg and 50% Sc", "family": "dipole layers between amorphous silica and largely crystalline hafnia", "design": {"dopant": "Sc", "codopant": "Hg", "share": 50}, "added_cations_1e14_per_cm2": {"Hg": 3.63, "Sc": 3.63}, "method": "Learned potentials made this structure. NEP89 quenched the two films, and PET-MAD relaxed them, and then, with every mass set to 25 u, melted the middle of the stack at 5000 K, held it at 3200 K for 4.5 ps, cooled it to 1400 K in 9 ps and then to 100 K, and relaxed it. r²SCAN at 500 eV (PAW, Γ point, dipole correction) then relaxed it for up to 12 steps, towards 0.12 eV/Å. Atoms tagged 0 stayed where the potentials put them, and those tagged 2 moved as one body. The undoped stacks' and crystalline oxides' values were calculated beforehand in the DFT code, with the same PAW files. A threshold shift is the vacuum step of a blank, which is the same stack with a layer of HfO₂, less this stack's.", "check_against_measurements": "This method missed its check: for six elements, differences between mean shifts were 0.32 V off, where 0.25 was allowed and predicting no change gives 0.44. That supports a large change's direction, and not its size. The other quantities are unchecked. No measured shift was compared for Hg. Measured with Sc alone, in other stacks: −0.05 V for a whole film of its oxide, with fixed charge taken out (Adachi et al., ECS Transactions 11(4), 157, 2007).", "limits": "There is no silicon channel, gate metal or fixed charge, and the layer was put at the interface by hand. The potentials have no explicit long-range electrostatics. PET-MAD's energies favour large dipoles more than r²SCAN's do, so it probably exaggerates differences between layers. The slab's free faces can set its gap. The melt's height is fixed by an assumed volume for each oxide, which the added thickness mostly repeats.", "note": "This is one small glass. Its step scatters from glass to glass by 0.6 to 1.2 V, depending on the layer, so only the mean of many is a prediction. A state's shares are as the DFT code divides it among the atoms, and another division would give other shares.", "zero_of_the_shifts": "The blank only adds HfO₂ to HfO₂, which should shift nothing, yet its vacuum step lies 0.26 ± 0.05 V from that of the stack with no layer, for an unknown cause. So the zero of these shifts is unsure by about that much, and those from the blank were mostly more negative than the measured ones.", "left_out_of_the_mean_because": "the gap was under 0.2 eV", "r2SCAN": {"vacuum_step_hafnia_less_silica_eV": -0.723, "slab_gap_eV": 0.018, "highest_filled_state_shares": {"O": 0.92, "Si": 0.0, "Hf": 0.03, "Sc": 0.01, "Hg": 0.04}, "lowest_empty_state_shares": {"O": 0.91, "Si": 0.0, "Hf": 0.03, "Sc": 0.01, "Hg": 0.04}, "threshold_shift_V": -0.616, "largest_force_left_eV_per_angstrom": 0.093, "dopants": {"Hg": {"effective_coordination_number": 1.89, "oxygen_bond_angstrom": 2.131, "share_of_its_oxygens_on_Si": 0.88, "share_of_its_oxygens_on_Hf": 0.0}, "Sc": {"effective_coordination_number": 5.1, "oxygen_bond_angstrom": 2.108, "share_of_its_oxygens_on_Si": 0.53, "share_of_its_oxygens_on_Hf": 0.59}}, "Si_O_Si_bridges": 41, "oxygens_on_one_Si": 14, "O_O_bonds": 0}, "structure_from_the_learned_potentials": {"cell_angstrom": [10.5, 10.5, 29.0], "elements": "O Si O O O O Si O O O Si O O O Si O O Si O Si O Si O O O Si O Si Si O Si Si O O O O Si O O O O O Si O O O O O Si Si Si Si O O O O O O O O Si O O Si Si Si O O Si O Si O Hf O O O Hf Hf Hf O O O Hf Hf O O O Hf Hf O O Hf O O O O Hf O O Hf Hf Hf O O O O O O Hf O Hf O O O O O Hf O Hf Hf O Hf O Hf O O O O O O Hf O Hf O O O O O Hf Hf O O O O O O Sc Hg O O Sc O Sc O O Hg O Sc O O Hg Hg", "tags": "101011110110010110111010100010111101110000100001001010100100000101101100222222211122122112121111122112221122211121212121212121212211221212111211111111111111111111", "positions_angstrom": [[4.241, 6.691, 11.896], [9.276, 6.598, 8.804], [1.678, 0.1, 10.787], [2.996, 5.014, 5.087], [8.706, 2.6, 10.303], [5.292, 10.407, 12.926], [2.286, 2.856, 16.624], [0.017, 10.048, 12.644], [1.563, 6.036, 6.818], [8.807, 6.424, 10.356], [0.984, 0.711, 12.126], [9.256, 2.443, 7.372], [2.486, 1.594, 8.811], [8.374, 3.145, 12.741], [8.118, 1.306, 7.26], [8.156, 10.443, 10.864], [4.445, 2.321, 13.127], [5.619, 5.34, 8.358], [4.045, 1.006, 10.861], [2.962, 0.441, 9.858], [3.412, 4.216, 11.363], [3.418, 9.474, 7.341], [2.044, 1.153, 13.285], [8.483, 7.932, 8.286], [5.896, 4.562, 12.354], [4.455, 5.193, 5.79], [5.246, 6.572, 5.428], [1.819, 4.564, 6.154], [7.301, 2.429, 15.546], [4.248, 5.209, 7.448], [7.297, 4.296, 13.115], [9.517, 3.126, 11.586], [1.431, 1.516, 16.357], [8.118, 5.701, 12.893], [0.328, 7.123, 8.75], [2.846, 3.273, 15.016], [5.098, 1.244, 12.05], [3.711, 0.829, 15.198], [0.644, 3.569, 8.659], [4.739, 2.2, 7.504], [10.146, 8.079, 6.376], [4.772, 8.794, 6.765], [9.328, 6.081, 11.858], [6.522, 4.073, 7.839], [7.016, 1.912, 6.226], [3.622, 9.763, 8.944], [6.17, 6.789, 7.886], [6.37, 1.829, 11.236], [5.922, 2.996, 6.748], [5.887, 7.631, 6.512], [7.625, 1.338, 10.285], [8.675, 8.676, 6.86], [4.502, 6.047, 14.738], [8.685, 10.321, 6.909], [0.23, 2.112, 11.838], [0.257, 4.085, 6.051], [2.465, 3.141, 6.676], [10.146, 4.659, 11.616], [2.119, 8.528, 7.194], [7.323, 1.287, 8.675], [10.026, 3.853, 7.505], [3.101, 0.407, 6.608], [5.366, 3.873, 5.488], [4.683, 5.202, 11.413], [0.922, 7.451, 7.257], [10.313, 8.682, 13.524], [10.098, 7.341, 12.535], [9.201, 5.213, 7.905], [3.218, 1.912, 14.118], [5.369, 5.324, 9.927], [3.167, 1.871, 7.356], [7.318, 8.254, 6.022], [9.748, 2.389, 22.383], [8.393, 9.393, 23.844], [3.142, 5.889, 23.854], [8.392, 5.889, 23.845], [9.76, 5.888, 22.377], [7.091, 4.137, 23.483], [9.76, 9.39, 22.375], [9.546, 5.866, 20.217], [6.936, 2.41, 20.095], [6.622, 0.752, 18.327], [1.846, 7.639, 23.484], [7.097, 7.64, 23.475], [1.722, 9.294, 20.016], [8.334, 0.653, 21.894], [5.943, 2.391, 23.912], [0.35, 5.804, 18.067], [8.329, 7.582, 19.759], [3.084, 4.132, 21.903], [1.148, 1.027, 18.884], [1.838, 0.641, 23.491], [9.32, 4.207, 18.172], [4.324, 9.415, 20.255], [6.866, 7.55, 18.265], [4.316, 6.136, 20.289], [5.714, 9.389, 18.426], [0.69, 2.389, 23.913], [5.613, 4.137, 22.099], [5.376, 2.32, 18.559], [10.209, 2.298, 17.981], [4.508, 5.89, 22.381], [0.364, 4.137, 22.1], [5.952, 5.894, 23.903], [9.14, 0.369, 18.091], [9.486, 2.333, 19.967], [3.097, 7.642, 21.899], [5.612, 0.643, 22.099], [4.496, 2.391, 22.39], [4.174, 0.388, 18.151], [2.956, 0.515, 19.749], [4.406, 5.524, 17.186], [5.954, 9.388, 23.905], [4.299, 7.801, 18.224], [5.623, 7.641, 22.087], [7.075, 5.936, 20.184], [7.091, 0.642, 23.482], [6.319, 4.199, 18.503], [4.508, 9.391, 22.383], [0.303, 9.5, 18.48], [3.134, 2.392, 23.872], [2.959, 7.699, 19.809], [8.335, 4.13, 21.895], [8.03, 4.172, 19.793], [0.701, 5.893, 23.908], [9.805, 7.639, 18.241], [3.142, 9.392, 23.855], [4.155, 2.158, 20.172], [0.364, 0.644, 22.1], [3.083, 0.653, 21.904], [5.568, 6.074, 18.777], [3.689, 3.016, 17.372], [1.839, 4.136, 23.49], [8.384, 2.391, 23.863], [2.022, 8.838, 17.49], [0.375, 7.64, 22.09], [5.985, 2.633, 16.447], [8.348, 7.642, 21.89], [8.018, 0.659, 19.832], [8.524, 10.333, 16.01], [9.53, 9.409, 20.23], [0.7, 9.387, 23.906], [6.678, 9.505, 16.414], [7.196, 0.998, 14.76], [9.017, 9.013, 14.436], [1.453, 6.289, 16.521], [2.013, 9.959, 15.877], [2.827, 7.367, 13.274], [1.718, 6.275, 19.318], [8.75, 2.118, 16.28], [3.26, 7.11, 16.499], [10.486, 9.88, 16.364], [4.758, 4.277, 15.794], [1.285, 8.455, 14.237], [3.814, 8.763, 15.354], [2.022, 4.071, 9.965], [7.027, 9.356, 19.964], [5.287, 10.12, 14.978], [7.003, 3.872, 14.671], [1.146, 3.734, 17.407], [5.957, 7.35, 13.721], [7.257, 9.088, 12.222]]}, "structure_after_r2SCAN": {"cell_angstrom": [10.5, 10.5, 29.0], "elements": "O Si O O O O Si O O O Si O O O Si O O Si O Si O Si O O O Si O Si Si O Si Si O O O O Si O O O O O Si O O O O O Si Si Si Si O O O O O O O O Si O O Si Si Si O O Si O Si O Hf O O O Hf Hf Hf O O O Hf Hf O O O Hf Hf O O Hf O O O O Hf O O Hf Hf Hf O O O O O O Hf O Hf O O O O O Hf O Hf Hf O Hf O Hf O O O O O O Hf O Hf O O O O O Hf Hf O O O O O O Sc Hg O O Sc O Sc O O Hg O Sc O O Hg Hg", "tags": "101011110110010110111010100010111101110000100001001010100100000101101100222222211122122112121111122112221122211121212121212121212211221212111211111111111111111111", "positions_angstrom": [[4.424, 6.639, 11.859], [9.276, 6.598, 8.804], [1.765, 0.035, 10.788], [2.996, 5.014, 5.087], [8.879, 2.457, 10.252], [5.395, 10.319, 12.797], [2.574, 2.69, 16.529], [0.078, 9.992, 12.626], [1.563, 6.036, 6.818], [8.813, 6.386, 10.348], [1.076, 0.639, 12.12], [9.256, 2.443, 7.372], [2.486, 1.594, 8.811], [8.501, 3.058, 12.661], [8.118, 1.306, 7.26], [8.261, 10.334, 10.752], [4.594, 2.247, 13.057], [5.619, 5.34, 8.358], [4.127, 1.048, 10.79], [3.008, 0.453, 9.844], [3.476, 4.191, 11.341], [3.418, 9.474, 7.341], [2.176, 1.005, 13.272], [8.483, 7.932, 8.286], [6.022, 4.47, 12.307], [4.455, 5.193, 5.79], [5.246, 6.572, 5.428], [1.819, 4.564, 6.154], [7.554, 2.205, 15.357], [4.248, 5.209, 7.448], [7.433, 4.206, 13.047], [9.654, 3.043, 11.522], [1.644, 1.399, 16.225], [8.271, 5.604, 12.875], [0.328, 7.123, 8.75], [3.059, 3.152, 14.933], [5.218, 1.176, 11.959], [3.909, 0.697, 15.083], [0.644, 3.569, 8.659], [4.739, 2.2, 7.504], [10.146, 8.079, 6.376], [4.772, 8.794, 6.765], [9.434, 5.999, 11.794], [6.522, 4.073, 7.839], [7.016, 1.912, 6.226], [3.622, 9.763, 8.944], [6.17, 6.789, 7.886], [6.515, 1.763, 11.209], [5.922, 2.996, 6.748], [5.887, 7.631, 6.512], [7.742, 1.254, 10.246], [8.675, 8.676, 6.86], [4.822, 5.86, 14.65], [8.685, 10.321, 6.909], [0.384, 2.074, 11.868], [0.257, 4.085, 6.051], [2.465, 3.141, 6.676], [10.243, 4.587, 11.503], [2.119, 8.528, 7.194], [7.323, 1.287, 8.675], [10.026, 3.853, 7.505], [3.101, 0.407, 6.608], [5.366, 3.873, 5.488], [4.788, 5.121, 11.399], [0.922, 7.451, 7.257], [10.47, 8.558, 13.414], [10.273, 7.241, 12.414], [9.201, 5.213, 7.905], [3.381, 1.788, 14.031], [5.444, 5.281, 9.924], [3.167, 1.871, 7.356], [7.318, 8.254, 6.022], [10.139, 2.111, 22.175], [8.784, 9.115, 23.635], [3.533, 5.611, 23.645], [8.784, 5.61, 23.637], [10.152, 5.61, 22.168], [7.482, 3.858, 23.274], [10.152, 9.112, 22.166], [9.918, 5.609, 19.988], [7.274, 2.149, 19.896], [6.94, 0.466, 18.162], [2.237, 7.36, 23.275], [7.489, 7.361, 23.266], [2.092, 8.995, 19.705], [8.725, 0.375, 21.685], [6.334, 2.113, 23.703], [0.642, 5.543, 17.935], [8.658, 7.355, 19.547], [3.476, 3.853, 21.694], [1.479, 0.758, 18.692], [2.229, 0.363, 23.282], [9.625, 3.954, 17.961], [4.68, 9.138, 20.043], [7.191, 7.316, 18.049], [4.715, 5.843, 20.058], [6.02, 9.118, 18.274], [1.081, 2.111, 23.704], [6.004, 3.858, 21.89], [5.706, 2.053, 18.359], [10.54, 2.056, 17.782], [4.899, 5.611, 22.172], [0.756, 3.858, 21.892], [6.344, 5.616, 23.695], [9.454, 0.134, 17.887], [9.83, 2.078, 19.766], [3.488, 7.363, 21.691], [6.003, 0.365, 21.89], [4.887, 2.112, 22.182], [4.468, 0.1, 17.933], [3.288, 0.253, 19.553], [4.692, 5.273, 16.984], [6.345, 9.11, 23.696], [4.604, 7.54, 18.002], [6.014, 7.363, 21.878], [7.463, 5.666, 19.94], [7.482, 0.364, 23.274], [6.667, 3.92, 18.25], [4.899, 9.113, 22.174], [0.62, 9.248, 18.267], [3.525, 2.114, 23.663], [3.338, 7.389, 19.643], [8.726, 3.852, 21.686], [8.373, 3.874, 19.587], [1.092, 5.614, 23.699], [10.119, 7.394, 18.033], [3.533, 9.114, 23.646], [4.504, 1.882, 19.964], [0.755, 0.365, 21.891], [3.474, 0.375, 21.696], [5.931, 5.796, 18.525], [3.996, 2.783, 17.24], [2.231, 3.858, 23.281], [8.776, 2.113, 23.654], [2.283, 8.548, 17.163], [0.766, 7.362, 21.882], [6.202, 2.264, 16.225], [8.739, 7.363, 21.681], [8.356, 0.401, 19.651], [8.737, 10.135, 15.853], [9.894, 9.148, 20.011], [1.091, 9.108, 23.698], [6.906, 9.313, 16.224], [7.505, 0.79, 14.53], [9.196, 8.759, 14.376], [1.751, 6.079, 16.36], [2.284, 9.818, 15.632], [2.954, 7.384, 13.01], [2.017, 6.032, 19.174], [8.985, 1.919, 16.114], [3.587, 6.921, 16.269], [10.774, 9.717, 16.154], [5.054, 4.012, 15.604], [1.482, 8.375, 14.054], [4.059, 8.608, 15.116], [2.087, 4.076, 9.914], [7.382, 9.086, 19.788], [5.504, 10.003, 14.838], [7.173, 3.708, 14.596], [1.485, 3.568, 17.36], [6.182, 7.24, 13.681], [7.396, 8.99, 12.115]]}, "run_times": ["melt and quench of 2 cells with the learned potential PET-MAD, 64 runs (162 atoms): 2,800 to 8,957 s each on 4 vCPUs (AMD EPYC, Intel Xeon).", "r²SCAN relaxation, 122 runs (162 atoms): 133 to 1,452 s each on 16 vCPUs (AMD EPYC, Intel Xeon).", "HSE06 single point, 2 runs (162 atoms): 422 to 810 s each on 16 vCPUs (AMD EPYC, Intel Xeon)."]}